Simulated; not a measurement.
{"formula": "CuGaS2", "space_group": "I-42d", "property": "how the gap and the moments change with volume and pressure", "method": {"name": "a calculation under pressure, starting from the crystal as relaxed in r²SCAN+rVV10", "program": "our DFT code", "run_in": "r²SCAN+rVV10", "as_run": ["Our DFT code calculated the response to pressure, in r²SCAN+rVV10."], "in_general": "The crystal is held at 2% less and more volume, or 1% if its gap is narrow, with its shape and atoms relaxed, in the ground state's own method and magnetic order. The gap is that method's own, and not a hybrid's. No slope counts where the two sides differ widely, as when another band edge or spin state takes over. Our DFT code or VASP gives each cell's forces, stress, moments and levels. Our DFT code relaxes the atoms, and our own scripts do so for VASP, whose stress they correct for its cutoff. They also choose the cells and take differences."}, "values": {"gap's_slope_with_the_logarithm_of_the_volume_in_eV": -5.51, "gap's_slope_with_pressure_in_meV_per_GPa": 61.6, "least_direct_gap's_slope_with_the_logarithm_of_the_volume_in_eV": -5.51, "growth_of_the_moments_for_1%_more_volume_in_%": null, "bulk_modulus_under_hydrostatic_pressure_in_GPa": 90}, "structure": {"cell": {"a": 5.298, "c": 10.475}, "sites": [["Cu", "4a", 0, 0, 0], ["Ga", "4b", 0, 0, 0.5], ["S", "8d", 0.2494, 0.25, 0.125]], "relaxed_in": "r²SCAN+rVV10", "starting_structure": "a measured one from the Crystallography Open Database"}, "notes_on_the_results": {"notes": ["Our DFT code calculated the response to pressure, in r²SCAN+rVV10.", "Under pressure: with 2% less and more volume (steps of 0.02 in ln V), and the shape and atoms relaxed, the pressure changes by +1.87 and −1.71 GPa, which is a bulk modulus of 89.6 GPa. Each 1% of volume changes a by 0.34% and c by 0.31%.", "The r²SCAN+rVV10 gap changes by +111 meV when squeezed and by −109 meV when stretched, so dE/d ln V is −5.51 eV and dE/dP is 61.6 meV per GPa.", "The gap stays direct, so the least direct gap has the same slope."]}, "run_times": {"this_calculation": ["Our DFT code, r²SCAN+rVV10 relaxation in a fixed cell, 5 runs (8 atoms, 245 k-points): from 9 s (2 steps) to 45 s (3 steps) on 16 vCPUs, summing to 92 s.", "Our DFT code, r²SCAN+rVV10 single point with band energies, 3 runs (8 atoms, 75 k-points, bands at 40 k-points): 22 to 43 s each on 4 vCPUs (Intel Xeon), summing to 87 s.", "Together these used 30 vCPU-minutes."]}}